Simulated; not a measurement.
{"series": "Reduction of W(V) with n × fluoride, at a net charge of 0, to W(IV), with no proton", "what_changes": "the number of ligands, n", "about": "These values are gathered from the members' own records, and the series may have further members that aren't given here. A pair of members is compared in the methods that have both. The methods disagree on it if two put it in opposite orders, each by more than any stated margin, and it's otherwise too close to tell if one is within that margin. Signs are counted likewise. A percentage is null where the mean size is within the margin. Agreement between methods doesn't show that they're right.", "quantities": [{"quantity": "standard potential against the hydrogen electrode, in V, with 12 outer waters", "methods_and_checks": ["Single points in def2-TZVPD and SMD water, with any CCSD(T) in a local approximation (DLPNO) and near its basis limit, on B3LYP-D4's structures and vibrations of the lowest forms that a learned potential proposed, at 25 °C. Any CCSD(T) has ωB97M-V's outer waters. All methods share their arrangements, which scatter by about 6 kJ/mol a solute, so small differences between members may be chance. Against 76 potentials that were measured, or follow from measured constants, ωB97M-V's values with 12 outer waters were 0.20 V off on average (34% of their mean size), with a mean error of +0.12. The other methods' average misses were: PBE0-D3(BJ) 0.19, r²SCAN-D4 0.31, CCSD(T) 0.08 (on 12). Between like-charged cases that differ only in the ion or the ligand, the 104 changes were off by 35% of their measured mean size, and 96% of the 83 of 0.2 V or more had the right sign. Within one oxidation state, the 46 changes were off by 14% of their measured mean size, and 100% of the 35 of 0.2 V or more had the right sign. The check of ωB97M-V, whose marks were 0.3 V, 50% and 85%, was passed."], "members": [{"member": "n = 1", "note": "[WOF(OH)₂(H₂O)₂] + e⁻ ⇌ [WF(OH)₄(H₂O)]⁻.", "ωB97M-V": -1.2, "PBE0-D3(BJ)": -1.23, "r²SCAN-D4": -1.41}, {"member": "n = 2", "note": "[WOF₂(OH)(H₂O)₂] + e⁻ ⇌ [WF₂(OH)₃(H₂O)]⁻.", "ωB97M-V": -1.06, "PBE0-D3(BJ)": -1.13, "r²SCAN-D4": -1.29}, {"member": "n = 3", "note": "[WOF₃(H₂O)₂] + e⁻ ⇌ [WF₃(OH)₂(H₂O)]⁻. Its record lists a doubt.", "ωB97M-V": -0.84, "PBE0-D3(BJ)": -0.8, "r²SCAN-D4": -1.05}, {"member": "n = 5", "note": "[WF₅(H₂O)] + e⁻ ⇌ [WF₅(H₂O)]⁻. Its record lists a doubt.", "ωB97M-V": -0.01, "PBE0-D3(BJ)": -0.15, "r²SCAN-D4": -0.42}], "agreement": {"margin": 0.05, "all methods": {"on_each_member's_sign": {"agree": 3, "disagree": 0, "too_close_to_tell": 1}, "on_each_pair's_order": {"agree": 6, "disagree": 0}}, "PBE0-D3(BJ) against ωB97M-V": {"on_each_member's_sign": {"agree": 3, "disagree": 0, "too_close_to_tell": 1}, "on_each_pair's_order": {"agree": 6, "disagree": 0}, "mean_difference": -0.05, "mean_absolute_difference_as_percent_of_the_mean_size": 9.0, "mean_absolute_difference_in_changes_between_members_as_percent_of_their_mean_size": 15.3}, "r²SCAN-D4 against ωB97M-V": {"on_each_member's_sign": {"agree": 3, "disagree": 0, "too_close_to_tell": 1}, "on_each_pair's_order": {"agree": 6, "disagree": 0}, "mean_difference": -0.265, "mean_absolute_difference_as_percent_of_the_mean_size": 34.1, "mean_absolute_difference_in_changes_between_members_as_percent_of_their_mean_size": 16.4}}}, {"quantity": "standard potential against the hydrogen electrode, in V, with no outer waters", "methods_and_checks": ["Single points in def2-TZVPD and SMD water, with any CCSD(T) in a local approximation (DLPNO) and near its basis limit, on B3LYP-D4's structures and vibrations of the lowest forms that a learned potential proposed, at 25 °C. Each species' form was chosen by ωB97M-V, allowing for outer waters, and so needn't be its lowest without them, or in another method. Against 76 potentials that were measured, or follow from measured constants, ωB97M-V's values with no outer waters were 0.47 V off on average (83% of their mean size), with a mean error of +0.43. The other methods' average misses were: PBE0-D3(BJ) 0.36, r²SCAN-D4 0.27, LC-ωPBE-D3(BJ) 0.44, CCSD(T) 0.29 (on 12). Between like-charged cases that differ only in the ion or the ligand, the 104 changes were off by 29% of their measured mean size, and 99% of the 83 of 0.2 V or more had the right sign. Within one oxidation state, the 46 changes were off by 18% of their measured mean size, and 100% of the 35 of 0.2 V or more had the right sign. The check of ωB97M-V, whose marks were 0.3 V, 50% and 85%, was missed."], "members": [{"member": "n = 1", "note": "[WOF(OH)₂(H₂O)₂] + e⁻ ⇌ [WF(OH)₄(H₂O)]⁻.", "ωB97M-V": -1.15, "PBE0-D3(BJ)": -1.38, "r²SCAN-D4": -1.54, "LC-ωPBE-D3(BJ)": -1.26}, {"member": "n = 2", "note": "[WOF₂(OH)(H₂O)₂] + e⁻ ⇌ [WF₂(OH)₃(H₂O)]⁻.", "ωB97M-V": -0.95, "PBE0-D3(BJ)": -1.17, "r²SCAN-D4": -1.32, "LC-ωPBE-D3(BJ)": -1.06}, {"member": "n = 3", "note": "[WOF₃(H₂O)₂] + e⁻ ⇌ [WF₃(OH)₂(H₂O)]⁻. Its record lists a doubt.", "ωB97M-V": -0.86, "PBE0-D3(BJ)": -1.07, "r²SCAN-D4": -1.24, "LC-ωPBE-D3(BJ)": -0.94}, {"member": "n = 4", "note": "[WF₄(OH)(H₂O)] + e⁻ ⇌ [WF₄(OH)(H₂O)]⁻.", "ωB97M-V": -0.23, "PBE0-D3(BJ)": -0.47, "r²SCAN-D4": -0.67, "LC-ωPBE-D3(BJ)": -0.35}, {"member": "n = 5", "note": "[WF₅(H₂O)] + e⁻ ⇌ [WF₅(H₂O)]⁻. Its record lists a doubt.", "ωB97M-V": 0.05, "PBE0-D3(BJ)": -0.19, "r²SCAN-D4": -0.43, "LC-ωPBE-D3(BJ)": -0.07}], "agreement": {"margin": 0.05, "all methods": {"on_each_member's_sign": {"agree": 4, "disagree": 0, "too_close_to_tell": 1}, "on_each_pair's_order": {"agree": 10, "disagree": 0}}, "PBE0-D3(BJ) against ωB97M-V": {"on_each_member's_sign": {"agree": 4, "disagree": 0, "too_close_to_tell": 1}, "on_each_pair's_order": {"agree": 10, "disagree": 0}, "mean_difference": -0.228, "mean_absolute_difference_as_percent_of_the_mean_size": 35.2, "mean_absolute_difference_in_changes_between_members_as_percent_of_their_mean_size": 2.6}, "r²SCAN-D4 against ωB97M-V": {"on_each_member's_sign": {"agree": 4, "disagree": 0, "too_close_to_tell": 1}, "on_each_pair's_order": {"agree": 10, "disagree": 0}, "mean_difference": -0.412, "mean_absolute_difference_as_percent_of_the_mean_size": 63.6, "mean_absolute_difference_in_changes_between_members_as_percent_of_their_mean_size": 9.0}, "LC-ωPBE-D3(BJ) against ωB97M-V": {"on_each_member's_sign": {"agree": 4, "disagree": 0, "too_close_to_tell": 1}, "on_each_pair's_order": {"agree": 10, "disagree": 0}, "mean_difference": -0.108, "mean_absolute_difference_as_percent_of_the_mean_size": 16.7, "mean_absolute_difference_in_changes_between_members_as_percent_of_their_mean_size": 2.9}}}]}